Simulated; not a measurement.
{"formula": "Cu2MgSiTe3S", "space_group": "Cm", "property": "point defect", "of": {"defect": "Al on Mg's site"}, "method": {"name": "r²SCAN+rVV10 supercell at one k-point, searched from several starting structures in PBEsol, corrected for its size, and set against HSE06's band edges", "program": "VASP 6.6.1, with our DFT code for the band edges and the permittivity, and pydefect 0.10.1 for the correction"}, "notes": ["Charges from +1 to −1 were calculated, in a supercell of 48 atoms whose images lie 10.9 Å apart. There, at one mean-value k-point, away from Γ, VASP relaxed eleven defect structures with PBEsol, and then, with r²SCAN+rVV10, the best at each charge that the defect held. A relaxation stops, often at its first step in the second functional, once it is predicted to gain under 4 meV more in the first or 8 meV in the second, and that gain is counted. One that runs out of steps may have up to 50 meV left. The size correction (after Kumagai and Oba) uses a static permittivity of 9.8 to 10.7 by axis.", "Only the nearest neighbours are listed, so longer bonds may be left out.", "The remaining notes are on the crystal's structure and ground state.", "r²SCAN+rVV10 puts Cu's and Ag's filled d levels too high, so such a compound's gap is typically 0.6 to 1.1 eV too narrow, and can close."], "caution": "Some of these results are doubtful; see the notes after them.", "structure": {"cell": {"a": 8.384, "b": 8.391, "c": 6.968, "beta": 125.8}, "sites": [["Cu", "4b", 0, 0.225, 0], ["Mg", "2a", 0.4545, 0, 0.4455], ["Si", "2a", 0.0048, 0, 0.4664], ["Te", "2a", 0.6314, 0, 0.2041], ["Te", "4b", 0.1253, 0.2365, 0.7413], ["S", "2a", 0.0916, 0, 0.2256]], "relaxed_in": "r²SCAN+rVV10", "starting_structure": "a calculated one from the Open Quantum Materials Database"}, "values": {"host_band_gap_eV": 1.72, "stable_charges": [1, 0], "transition_levels": [{"charges": "+1/0", "above_valence_band_eV": 1.38, "below_conduction_band_eV": 0.34}], "formation_energy_with_fermi_level_at_valence_band_top_eV": {"+1": -0.2, "0": 1.18, "-1": 2.99}, "formation_energy_with_fermi_level_in_mid_gap_eV": 0.66, "growth_for_these_energies": {"favours_the_defect": "most", "chemical_potentials_from_elements_at_0_K_eV": {"Al": -1.19, "Mg": -2.03}, "in_equilibrium_with": ["the phases into which the crystal would decompose, in its place", "solid Cu₄Si from our own calculations", "solid MgS from the Materials Project", "solid Si₂Te₃ from our own calculations", "solid Cu₃SiTe₄ from Alexandria", "solid CuAlTe₂ from the Materials Project", "solid MgAl₂S₄ from the Materials Project"]}, "unpaired_electrons": {"+1": 0, "0": 1}, "capture_of_a_carrier": {"charge_before": 0, "captures": "hole", "zero_phonon_line_eV": 1.38, "relaxation_energy_eV": 0.26, "mean_phonon_energy_meV": 26, "huang_rhys_factor": 10.0, "classical_barrier_to_nonradiative_capture_eV": 1.18, "emission_peak_if_radiative_eV": 1.12, "emission_width_at_300_K_eV": 0.29}}, "ground_state": {"method": "r²SCAN+rVV10", "program": "our DFT code", "energy_above_hull_meV_per_atom": 87, "magnetic_order": "none"}, "notes_on_the_results": {"notes": ["Aligned by the mean electrostatic potential, HSE06's valence-band top lies 0.47 eV below r²SCAN+rVV10's, and its conduction-band bottom 0.07 eV above r²SCAN+rVV10's, whose gap is 1.18 eV with the supercell's settings. These values leave out spin–orbit coupling, which narrows the ground state's gap by 0.08 eV. Unless it is said below, a deep level stays put while those edges move, so its depth changes by that edge's shift.", "No negative state was found to be stable in the gap (though the crossing (0/−1) lies only 0.09 eV inside the conduction band).", "At a charge of +1, it has 1 S at 2.37 Å and 3 Te at 2.66 to 2.69 Å, where Mg had 1 S at 2.48 Å and 3 Te at 2.78 to 2.82 Å. At a charge of 0, with one unpaired electron and 54% of the atoms' spin on two Si, one Al and one Te, it has 1 S at 2.33 Å and 3 Te at 2.65 to 2.70 Å, where Mg had 1 S at 2.48 Å and 3 Te at 2.78 to 2.82 Å.", "At a charge of −1 it or the atoms near it can rearrange, but the best such structure that was found misses being stable by 0.09 eV where it comes nearest: it has 1 S at 2.39 Å, 3 Te at 2.75 to 3.03 Å and 1 Cu at 2.90 Å, where Mg had 1 S at 2.48 Å and 3 Te at 2.78 to 2.82 Å, and lies 0.6 Å off the site.", "These energies put the crystal 87 meV per atom above its competing phases of other formulas, so it is taken as level with them, which narrows the chemical potentials' range or fixes them.", "At a charge of 0 the defect can capture a hole from the valence-band top, which frees 1.38 eV. The atoms then move, by 3.7 amu^½ Å in mass-weighted distance, and give 0.26 eV to phonons, so the emission peaks at 1.12 eV. Of that relaxation, 0.03 eV is the correction for the cell's size, mostly for the ions' polarisation beyond it. The motion and its forces are only those within the cell. By the forces that set off that motion, the phonons' mean energy is 26 meV, and so the Huang–Rhys factor is 10. That makes the band 0.20 eV wide at half its height in the cold, and 0.29 eV at 300 K. The two states' parabolas cross 1.2 eV up, which is the classical barrier to capture without light. Any error in HSE06's gap passes into these energies. Stiff modes rule the phonons' mean energy, so the Huang–Rhys factor is a lower bound. In our tests in GaN, this method's emission peaks were 0.15 to 0.9 eV too low.", "With the Fermi level less than 0.20 eV above the valence-band top its energy is below zero, so it would form until it had pushed the Fermi level back. No growth is in equilibrium with so unstable a crystal. Its own atoms' chemical potentials are on average 0.09 eV higher than those that are used, and one element's may be many times that, which would shift the formation energies, but not the levels."], "on_the_method": {"known_error": "Twenty donors' levels were 0.15 eV from measured ones on average, but the seven deeper than 0.1 eV were 0.4 off and the worst 1.4; formation energies were 0.5 eV off for Schottky and Frenkel pairs, nearly all in halides, and a like calculation of neutral oxygen vacancies was 0.8 eV off."}}, "run_times": {"this_property": ["Our DFT code, r²SCAN single point, 2 runs (8 atoms): 10 s (60 k-points) and 24 s (200 k-points) on 4 vCPUs (AMD EPYC).", "Our DFT code, r²SCAN single point with band energies, 2 runs (8 atoms, 60 k-points): 10 s (bands at 21 k-points) and 30 s (bands at 106 k-points) on 4 vCPUs (AMD EPYC).", "Our DFT code, HSE06 single point with band energies (8 atoms, 75 k-points, bands at 5 k-points): 2.0 min on 16 vCPUs (AMD EPYC).", "Our DFT code, r²SCAN single point with band energies (8 atoms, 100 k-points, bands at 4 k-points): 13 s on 4 vCPUs (AMD EPYC).", "Our DFT code, r²SCAN DFPT Γ-point phonons, permittivity and Born charges with their ground state (8 atoms, 120 k-points, further k-points of its own for the field's response): 71 s on 16 vCPUs (AMD EPYC).", "pydefect, finite-size charge corrections, 12 runs: 2 to 4 s each on 4 vCPUs (AMD EPYC), summing to 27 s.", "Its runs, timed or not, include those on the perfect crystal, and any on an element, but not those behind its hull of competing phases."]}}